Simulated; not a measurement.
{"formula": "SrRu2Sn3", "space_group": "Cmcm", "property": "relaxed structure and formation energy", "method": {"name": "r²SCAN", "program": "dft", "known_error": "On alloys and other crystals with few anions or none in our tests, it missed measured formation enthalpies by 0.05 eV per atom and volumes by 1.5% on average. Its competing phases and elements may have used any of our builds. Put on one zero, their energies agreed within 0.13 meV per atom in nine of ten, but about one magnetic run in fifty ended in another state."}, "notes": ["A learned potential took the relaxation's first steps, and DFT finished it. No distortion of lower symmetry was looked for, except any that an order of spins or orbitals brings, so the crystal may be unstable against one.", "The values with spin–orbit coupling rest on a further run, with no atom moved. All the others leave it out.", "The hull is built from a list of measured and predicted phases of these elements, in the same method. Most of those were relaxed by a learned potential and then loosely by DFT, which in a few left the potential's cell as it was.", "In our tests the cohesive energies of 22 transition metals missed by 0.4 eV per atom on average, and a compound carries its elements' errors in proportion.", "The states at the Fermi level are averaged over about 0.1 eV.", "A label such as Sn1 counts that element's sites, in the structure's order.", "The formation energy is relative to fcc Sr (ferromagnetic in r²SCAN, unlike the real metal; the moments lower that metal by about 8 meV per Sr atom), hcp Ru and grey Sn.", "Our list of phases has no other structure of this formula, so none was compared.", "r²SCAN puts grey tin, the reference for Sn, about 0.1 eV per atom too far below white tin, the metal (against the real difference in Mehl et al., arXiv:2010.07168). So a metal's formation energy can be about 0.1 eV too high for each Sn atom, as our fit to measured intermetallics also finds, with a wide scatter. That changes its energy above the hull only where elemental Sn is a competing phase."], "values": {"formation_energy_eV_per_atom": -0.257, "energy_above_hull_meV_per_atom": 97, "cohesive_energy_eV_per_atom": 4.28, "band_gap_eV": 0.0, "states_at_fermi_level_per_eV_per_atom": 0.56, "unenhanced_sommerfeld_coefficient_mJ_per_K2_per_mol_of_atoms": 1.31, "density_g_per_cm3": 8.0, "volume_Å3_per_atom": 22.33, "magnetic_order": "none", "formation_energy_with_spin_orbit_eV_per_atom": -0.255, "band_gap_with_spin_orbit_eV": 0.0, "states_at_fermi_level_with_spin_orbit_per_eV_per_atom": 0.55, "dimensions_of_bonding": 3, "is_polar": false, "nearest_neighbours_Å": {"Ru–Sn": 2.64, "Sr–Sn": 3.22}, "neighbours": {"Sr": "9 Sn at 3.22 to 3.66 Å, 4 Ru at 3.64 Å and 2 Sr at 3.78 Å [2 more Sn at 4.20 Å]", "Ru": "6 Sn (2 at 2.64, 2 at 2.65 and 2 at 2.82 Å), 2 Ru at 3.02 Å and 2 Sr at 3.64 Å", "Sn1": "4 Ru at 2.64 Å, 4 Sn (2 at 2.95 and 2 at 3.04 Å) and 1 Sr at 3.22 Å", "Sn2": "4 Ru (2 at 2.65 and 2 at 2.82 Å), 1 Sn at 2.95 Å and 4 Sr (1 at 3.54, 1 at 3.56 and 2 at 3.66 Å) [2 more Sn at 3.38 Å]"}, "lowest_mixture_of_other_formulas": [{"formula": "SrRu4Sn6", "space_group": "I-42m", "share_of_atoms": 0.733, "formation_energy_eV_per_atom": -0.266, "structure_is_from": "OQMD"}, {"formula": "SrSn", "space_group": "Cmcm", "share_of_atoms": 0.2, "formation_energy_eV_per_atom": -0.795, "structure_is_from": "the Materials Project"}, {"formula": "Ru", "share_of_atoms": 0.067}], "energy_above_that_mixture_meV_per_atom": 97}, "structure": {"cell": {"a": 10.535, "b": 8.414, "c": 6.048}, "sites": [["Sr", "4c", 0, 0.1353, 0.25], ["Ru", "8e", 0.2948, 0, 0], ["Sn", "4c", 0, 0.5178, 0.25], ["Sn", "8g", 0.1835, 0.7823, 0.25]], "relaxed_in": "r²SCAN", "before_relaxation": {"source": "a calculated one from the Alexandria database", "space_group": "Cmcm", "cell": {"a": 10.404, "b": 8.546, "c": 6.095}, "sites": [["Sr", "4c", 0, 0.1267, 0.25], ["Ru", "8e", 0.2908, 0, 0], ["Sn", "4c", 0, 0.5014, 0.25], ["Sn", "8g", 0.179, 0.7794, 0.25]]}}, "notes_on_the_results": {"notes": ["No lower state came from starting with parallel or opposed spins."]}, "run_times": {"relaxation_and_ground_state": ["The learned potential PET-MAD, first guess at the structure, which DFT may not use (12 atoms): 11 s on 4 vCPUs (AMD EPYC).", "r²SCAN single point, 8 runs (12 atoms): from 16 s (144 k-points, light settings) to 48 s (144 k-points, spin-polarised, light settings) on 4 vCPUs (Intel Xeon), summing to 4.1 min.", "r²SCAN single point, 4 runs: from 12 s (12 atoms, 144 k-points, spin-polarised, light settings) to 31 s (24 atoms, 72 k-points, spin-polarised, light settings) on 16 vCPUs, summing to 74 s.", "r²SCAN relaxation (12 atoms, 144 k-points, 6 steps): 13 s on 16 vCPUs (Intel Xeon).", "r²SCAN single point with band energies (12 atoms, 180 k-points, bands at 154 k-points): 23 s on 16 vCPUs (Intel Xeon).", "r²SCAN single point with density of states (12 atoms, 105 k-points, 840-point k-mesh for the density of states): 21 s on 16 vCPUs (Intel Xeon).", "r²SCAN+SOC single point with density of states (12 atoms, 105 k-points, 840-point k-mesh for the density of states): 58 s on 16 vCPUs (Intel Xeon).", "Together these used 68 vCPU-minutes."]}}